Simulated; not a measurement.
{"series": "A film of a tetragonal (P4mm) perovskite-type crystal (001), 17 cation planes thick, ending in BO₂, at the polar bulk's lattice, between TiN(001) electrodes", "what_changes": "the film", "about": "These values are gathered from the members' own records, and the series may have further members that aren't given here. A pair of members is compared in the methods that have both. The methods disagree on it if two put it in opposite orders, each by more than any stated margin, and it's otherwise too close to tell if one is within that margin. Signs are counted likewise. A percentage is null where the mean size is within the margin. Agreement between methods doesn't show that they're right.", "quantities": [{"quantity": "the electron barrier at the top electrode, with the polarisation pointing towards it, with HSE06's band edges, in eV", "methods_and_checks": ["Each is a shorted, periodic stack at 0 K, relaxed in r²SCAN+rVV10 in VASP from one domain, with interfaces that the learned potential PET-MAD proposed. The other methods are single points on that structure. The electrodes are strained onto the film, by amounts and in cells that can differ between members. An alloy is one ordered arrangement. A stack with an electrode of pure Fe, Co or Ni has collinear spin, and any other has no spin, even if it's magnetic. A barrier is the distance from the Fermi level to the film's band edge, extrapolated to its outermost cations along the straight line of the electrostatic potential at its middle's atoms, whose slope is the field. In a polar (001) fluorite that line is fitted with a tail from each face, which falls to 31% a plane, so its field is the one that the middle would have without the faces' distortions. The values with HSE06's edges are r²SCAN+rVV10's, moved by HSE06's shift of the edge in the film's bulk, so for one bulk their changes are r²SCAN+rVV10's own. These ideal interfaces miss our marks against measured ones, which are rough, oxidised and full of defects. Our 52 barriers with HSE06's edges are a mean of 0.6 eV (28%) off, counting three that we couldn't calculate as wholly wrong, and their changes between electrodes 0.47 eV (94%), with 71% of signs right. In GaN the Fermi level always came out too near the valence band, by up to 1.2 eV. In our own tests, HSE06 in the whole stack differed from its edges alone by a mean of 0.15 eV, and by up to 0.7 (25%). An electrode twice as thick moved two stacks' barriers by up to 0.07 eV (3%), and Quantum ESPRESSO matched VASP's PBEsol barriers to a mean of 0.01 eV (under 1%). Faces of nearly the same energy can have very different barriers, and the search can miss a lower one. Between HfO₂, Hf₀.₅Zr₀.₅O₂ and ZrO₂ on one electrode, beyond the usual shift between those films, 30% of the barriers differed by over 0.25 eV (14% of their mean), and the worst by 2.5 eV, which can reverse the change on switching. So such a difference may come from the face that was found, and not from the film or electrode."]}, {"quantity": "the electron barrier at the top electrode, with the polarisation pointing towards it, in eV", "methods_and_checks": ["Each is a shorted, periodic stack at 0 K, relaxed in r²SCAN+rVV10 in VASP from one domain, with interfaces that the learned potential PET-MAD proposed. The other methods are single points on that structure. The electrodes are strained onto the film, by amounts and in cells that can differ between members. An alloy is one ordered arrangement. A stack with an electrode of pure Fe, Co or Ni has collinear spin, and any other has no spin, even if it's magnetic. A barrier is the distance from the Fermi level to the film's band edge, extrapolated to its outermost cations along the straight line of the electrostatic potential at its middle's atoms, whose slope is the field. In a polar (001) fluorite that line is fitted with a tail from each face, which falls to 31% a plane, so its field is the one that the middle would have without the faces' distortions. These ideal interfaces miss our marks against measured ones, which are rough, oxidised and full of defects. Our 52 barriers with HSE06's edges are a mean of 0.6 eV (28%) off, counting three that we couldn't calculate as wholly wrong, and their changes between electrodes 0.47 eV (94%), with 71% of signs right. In GaN the Fermi level always came out too near the valence band, by up to 1.2 eV. In our own tests, HSE06 in the whole stack differed from its edges alone by a mean of 0.15 eV, and by up to 0.7 (25%). An electrode twice as thick moved two stacks' barriers by up to 0.07 eV (3%), and Quantum ESPRESSO matched VASP's PBEsol barriers to a mean of 0.01 eV (under 1%). Faces of nearly the same energy can have very different barriers, and the search can miss a lower one. Between HfO₂, Hf₀.₅Zr₀.₅O₂ and ZrO₂ on one electrode, beyond the usual shift between those films, 30% of the barriers differed by over 0.25 eV (14% of their mean), and the worst by 2.5 eV, which can reverse the change on switching. So such a difference may come from the face that was found, and not from the film or electrode."]}, {"quantity": "the electron barrier at the top electrode, with the polarisation pointing away from it, with HSE06's band edges, in eV", "methods_and_checks": ["Each is a shorted, periodic stack at 0 K, relaxed in r²SCAN+rVV10 in VASP from one domain, with interfaces that the learned potential PET-MAD proposed. The other methods are single points on that structure. The electrodes are strained onto the film, by amounts and in cells that can differ between members. An alloy is one ordered arrangement. A stack with an electrode of pure Fe, Co or Ni has collinear spin, and any other has no spin, even if it's magnetic. A barrier is the distance from the Fermi level to the film's band edge, extrapolated to its outermost cations along the straight line of the electrostatic potential at its middle's atoms, whose slope is the field. In a polar (001) fluorite that line is fitted with a tail from each face, which falls to 31% a plane, so its field is the one that the middle would have without the faces' distortions. The values with HSE06's edges are r²SCAN+rVV10's, moved by HSE06's shift of the edge in the film's bulk, so for one bulk their changes are r²SCAN+rVV10's own. These ideal interfaces miss our marks against measured ones, which are rough, oxidised and full of defects. Our 52 barriers with HSE06's edges are a mean of 0.6 eV (28%) off, counting three that we couldn't calculate as wholly wrong, and their changes between electrodes 0.47 eV (94%), with 71% of signs right. In GaN the Fermi level always came out too near the valence band, by up to 1.2 eV. In our own tests, HSE06 in the whole stack differed from its edges alone by a mean of 0.15 eV, and by up to 0.7 (25%). An electrode twice as thick moved two stacks' barriers by up to 0.07 eV (3%), and Quantum ESPRESSO matched VASP's PBEsol barriers to a mean of 0.01 eV (under 1%). Faces of nearly the same energy can have very different barriers, and the search can miss a lower one. Between HfO₂, Hf₀.₅Zr₀.₅O₂ and ZrO₂ on one electrode, beyond the usual shift between those films, 30% of the barriers differed by over 0.25 eV (14% of their mean), and the worst by 2.5 eV, which can reverse the change on switching. So such a difference may come from the face that was found, and not from the film or electrode."]}, {"quantity": "the electron barrier at the top electrode, with the polarisation pointing away from it, in eV", "methods_and_checks": ["Each is a shorted, periodic stack at 0 K, relaxed in r²SCAN+rVV10 in VASP from one domain, with interfaces that the learned potential PET-MAD proposed. The other methods are single points on that structure. The electrodes are strained onto the film, by amounts and in cells that can differ between members. An alloy is one ordered arrangement. A stack with an electrode of pure Fe, Co or Ni has collinear spin, and any other has no spin, even if it's magnetic. A barrier is the distance from the Fermi level to the film's band edge, extrapolated to its outermost cations along the straight line of the electrostatic potential at its middle's atoms, whose slope is the field. In a polar (001) fluorite that line is fitted with a tail from each face, which falls to 31% a plane, so its field is the one that the middle would have without the faces' distortions. These ideal interfaces miss our marks against measured ones, which are rough, oxidised and full of defects. Our 52 barriers with HSE06's edges are a mean of 0.6 eV (28%) off, counting three that we couldn't calculate as wholly wrong, and their changes between electrodes 0.47 eV (94%), with 71% of signs right. In GaN the Fermi level always came out too near the valence band, by up to 1.2 eV. In our own tests, HSE06 in the whole stack differed from its edges alone by a mean of 0.15 eV, and by up to 0.7 (25%). An electrode twice as thick moved two stacks' barriers by up to 0.07 eV (3%), and Quantum ESPRESSO matched VASP's PBEsol barriers to a mean of 0.01 eV (under 1%). Faces of nearly the same energy can have very different barriers, and the search can miss a lower one. Between HfO₂, Hf₀.₅Zr₀.₅O₂ and ZrO₂ on one electrode, beyond the usual shift between those films, 30% of the barriers differed by over 0.25 eV (14% of their mean), and the worst by 2.5 eV, which can reverse the change on switching. So such a difference may come from the face that was found, and not from the film or electrode."]}, {"quantity": "the upward polarisation in the film's middle, as a share of the bulk's at the same strain, after relaxing from the upward state", "methods_and_checks": ["Each is a shorted, periodic stack at 0 K, relaxed in r²SCAN+rVV10 in VASP from one domain, with interfaces that the learned potential PET-MAD proposed. The other methods are single points on that structure. The electrodes are strained onto the film, by amounts and in cells that can differ between members. An alloy is one ordered arrangement. A stack with an electrode of pure Fe, Co or Ni has collinear spin, and any other has no spin, even if it's magnetic. The barriers' changes on switching also miss our mark. Eight are a mean of 0.7 eV (130%) from measured ones, which is worse than guessing no change. SrRuO₃'s screening length on BaTiO₃ is 2.1 and 3.4 times two measured ones. An electrode twice as thick moved two stacks' changes by 0.05 eV (14 and 10%). Faces of nearly the same energy can have very different barriers, and the search can miss a lower one. Between HfO₂, Hf₀.₅Zr₀.₅O₂ and ZrO₂ on one electrode, beyond the usual shift between those films, 30% of the barriers differed by over 0.25 eV (14% of their mean), and the worst by 2.5 eV, which can reverse the change on switching. So such a difference may come from the face that was found, and not from the film or electrode."], "members": [{"member": "BaTiO₃", "note": "Its cell has 16 Å², with an electrode strained by up to 6%. It has doubts on the k-mesh and a barrier that electrons in the film probably pin. ", "r²SCAN+rVV10": 0.81}, {"member": "KNbO₃", "note": "Its cell has 16 Å², with an electrode strained by up to 6%. It has doubts on the k-mesh. ", "r²SCAN+rVV10": 0.79}, {"member": "PbTiO₃", "note": "Its cell has 15 Å², with an electrode strained by up to 8%. It has doubts on the k-mesh. ", "r²SCAN+rVV10": 0.87}, {"member": "PbZr₀.₅Ti₀.₅O₃", "note": "Its cell has 32 Å², with an electrode strained by up to 6%. It has doubts on the k-mesh and spin. ", "r²SCAN+rVV10": 0.94}]}, {"quantity": "the top electrode's electron barrier with the polarisation pointing away from it, less that with it pointing towards it, in eV", "methods_and_checks": ["Each is a shorted, periodic stack at 0 K, relaxed in r²SCAN+rVV10 in VASP from one domain, with interfaces that the learned potential PET-MAD proposed. The other methods are single points on that structure. The electrodes are strained onto the film, by amounts and in cells that can differ between members. An alloy is one ordered arrangement. A stack with an electrode of pure Fe, Co or Ni has collinear spin, and any other has no spin, even if it's magnetic. A barrier is the distance from the Fermi level to the film's band edge, extrapolated to its outermost cations along the straight line of the electrostatic potential at its middle's atoms, whose slope is the field. In a polar (001) fluorite that line is fitted with a tail from each face, which falls to 31% a plane, so its field is the one that the middle would have without the faces' distortions. A cubic electrode on a perovskite starts from one registry in both polarities, and otherwise each polarity has its own lowest interfaces. A change in their bonding can outweigh the imperfect screening, and reverse the sign. The barriers' changes on switching also miss our mark. Eight are a mean of 0.7 eV (130%) from measured ones, which is worse than guessing no change. SrRuO₃'s screening length on BaTiO₃ is 2.1 and 3.4 times two measured ones. An electrode twice as thick moved two stacks' changes by 0.05 eV (14 and 10%). Faces of nearly the same energy can have very different barriers, and the search can miss a lower one. Between HfO₂, Hf₀.₅Zr₀.₅O₂ and ZrO₂ on one electrode, beyond the usual shift between those films, 30% of the barriers differed by over 0.25 eV (14% of their mean), and the worst by 2.5 eV, which can reverse the change on switching. So such a difference may come from the face that was found, and not from the film or electrode."]}, {"quantity": "the top electrode's effective screening length, in Å", "methods_and_checks": ["Each is a shorted, periodic stack at 0 K, relaxed in r²SCAN+rVV10 in VASP from one domain, with interfaces that the learned potential PET-MAD proposed. The other methods are single points on that structure. The electrodes are strained onto the film, by amounts and in cells that can differ between members. An alloy is one ordered arrangement. A stack with an electrode of pure Fe, Co or Ni has collinear spin, and any other has no spin, even if it's magnetic. A barrier is the distance from the Fermi level to the film's band edge, extrapolated to its outermost cations along the straight line of the electrostatic potential at its middle's atoms, whose slope is the field. In a polar (001) fluorite that line is fitted with a tail from each face, which falls to 31% a plane, so its field is the one that the middle would have without the faces' distortions. The effective screening length is ε₀ times the barrier's change on switching, over the displacement field's. A cubic electrode on a perovskite starts from one registry in both polarities, and otherwise each polarity has its own lowest interfaces. A change in their bonding can outweigh the imperfect screening, and reverse the sign. The barriers' changes on switching also miss our mark. Eight are a mean of 0.7 eV (130%) from measured ones, which is worse than guessing no change. SrRuO₃'s screening length on BaTiO₃ is 2.1 and 3.4 times two measured ones. An electrode twice as thick moved two stacks' changes by 0.05 eV (14 and 10%). Faces of nearly the same energy can have very different barriers, and the search can miss a lower one. Between HfO₂, Hf₀.₅Zr₀.₅O₂ and ZrO₂ on one electrode, beyond the usual shift between those films, 30% of the barriers differed by over 0.25 eV (14% of their mean), and the worst by 2.5 eV, which can reverse the change on switching. So such a difference may come from the face that was found, and not from the film or electrode."]}, {"quantity": "the field along the polarisation, in MV/cm", "methods_and_checks": ["Each is a shorted, periodic stack at 0 K, relaxed in r²SCAN+rVV10 in VASP from one domain, with interfaces that the learned potential PET-MAD proposed. The other methods are single points on that structure. The electrodes are strained onto the film, by amounts and in cells that can differ between members. An alloy is one ordered arrangement. A stack with an electrode of pure Fe, Co or Ni has collinear spin, and any other has no spin, even if it's magnetic. A barrier is the distance from the Fermi level to the film's band edge, extrapolated to its outermost cations along the straight line of the electrostatic potential at its middle's atoms, whose slope is the field. In a polar (001) fluorite that line is fitted with a tail from each face, which falls to 31% a plane, so its field is the one that the middle would have without the faces' distortions. A cubic electrode on a perovskite starts from one registry in both polarities, and otherwise each polarity has its own lowest interfaces. A change in their bonding can outweigh the imperfect screening, and reverse the sign. The barriers' changes on switching also miss our mark. Eight are a mean of 0.7 eV (130%) from measured ones, which is worse than guessing no change. SrRuO₃'s screening length on BaTiO₃ is 2.1 and 3.4 times two measured ones. An electrode twice as thick moved two stacks' changes by 0.05 eV (14 and 10%). Faces of nearly the same energy can have very different barriers, and the search can miss a lower one. Between HfO₂, Hf₀.₅Zr₀.₅O₂ and ZrO₂ on one electrode, beyond the usual shift between those films, 30% of the barriers differed by over 0.25 eV (14% of their mean), and the worst by 2.5 eV, which can reverse the change on switching. So such a difference may come from the face that was found, and not from the film or electrode."]}]}